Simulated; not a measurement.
{"formula": "LaPS", "space_group": "Pnma", "property": "orbital make-up of the electronic states", "method": {"name": "r²SCAN, with Löwdin's projections of the states", "program": "our DFT code", "known_error": "In our tests on 61 crystals, our DFT code and VASP agreed within 0.05 eV on a centre and 1 point on a share nine times in ten, but another choice of orbitals often changes a share by 10 to 60% of itself, and typically moves a centre by 0.1 eV, or by 0.3 for an early metal's d and 0.7 for a metal's p."}, "notes": ["Our DFT code projects the states on free atoms' orbitals, made orthogonal by Löwdin's method, and our own script averages over energy, so counts and shares are approximate.", "A shell's centre is the mean energy of the middle 80% of its filled states, over all its element's atoms, and its marks are the means around their 10% and 90% points. Its count includes its share of the bonds, so a formally empty shell has one too.", "Energies are from the Fermi level, and states are counted down to −12 eV, or −17 for La 5d, P 3p and S 3p. A shell may have gaps between its marks, so its centre is a mean and needn't be a level. Weight in a distant band can pull a mark far out, and the centre too.", "Densities of states are of both spins, and are converged to about 5%, except beside narrow peaks and in dips. Those at the Fermi level are averaged over about 0.1 eV, so beside a steep edge they take in its tail.", "The rest of the states lies in shells that aren't named, such as most elements' outer s, or in no orbital, as between the atoms. Most metals' empty p shells aren't projected on, so their neighbours' counts and shares take in part of that weight.", "The d shell of La is wide enough to take in part of the neighbours' states, so its weight in the filled states and at the Fermi level can be too high.", "The f shell of La is empty in the free atom, so its count is mixed in from other states, and its weight in the filled states and at the Fermi level depends much on the projection.", "The remaining notes are on the crystal's structure and ground state.", "A crystal with this formula and space group has been made, but this one began from another, predicted structure, and needn't have the same arrangement of atoms."], "caution": "The crystal's structure or ground state is in some doubt; see the notes after the results.", "structure": {"cell": {"a": 17.561, "b": 3.849, "c": 4.075}, "sites": [["La", "4c", 0.1427, 0.25, 0.2129], ["P", "4c", 0.0042, 0.25, 0.67], ["S", "4c", 0.3143, 0.25, 0.2162]], "relaxed_in": "r²SCAN", "starting_structure": "a guess, made by putting other elements into another crystal's structure, and relaxing or resizing it with learned potentials"}, "values": {"filled_shells": {"La 5d": {"electrons_per_atom": 1.9, "centre_eV": null, "lower_mark_eV": null, "upper_mark_eV": -1.0}, "La 4f": {"electrons_per_atom": 0.2, "centre_eV": -1.91, "lower_mark_eV": -4.7, "upper_mark_eV": -0.6}, "P 3p": {"electrons_per_atom": 3.5, "centre_eV": null, "lower_mark_eV": null, "upper_mark_eV": -0.8}, "S 3p": {"electrons_per_atom": 4.7, "centre_eV": -2.55, "lower_mark_eV": -3.9, "upper_mark_eV": -1.4}}, "states_at_the_fermi_level_per_eV_per_atom": 0.005, "mean_states_per_eV_per_atom_in_ranges_from_the_fermi_level": {"−1.5 to 0 eV": 0.44, "−0.3 to 0 eV": 0.082, "0 to 0.3 eV": 0.015, "0 to 1.5 eV": 0.11}, "shares_at_the_fermi_level_percent": {"P 3p": 60, "La 5d": 9, "S 3p": 8, "La 4f": 6, "the rest": 18}, "states_at_the_fermi_level_per_eV_per_atom_of_its_element": {"La 5d": 0.001, "La 4f": 0.001, "P 3p": 0.009, "S 3p": 0.001}}, "ground_state": {"method": "r²SCAN", "program": "our DFT code", "energy_above_hull_meV_per_atom": 62, "magnetic_order": "none"}, "notes_on_the_results": {"notes": ["Part of La 5d lies far down, among the s bands, which pull its lower mark down to −11.7 eV, and can pull its centre too, which comes out at −3.68 eV, so neither is given as a value.", "Part of P 3p lies far down, among the s bands, which pull its lower mark down to −7.6 eV, and can pull its centre too, which comes out at −2.85 eV, so neither is given as a value.", "Within 1.5 eV of the Fermi level the density of states, per eV and atom and averaged over about 0.1 eV, is highest (0.90) at the lower end of that range. Within 1.5 eV of the Fermi level it is lowest (0.005) at +0.05 eV.", "The remaining notes are on the crystal's structure and ground state.", "The crystal lies 62 meV per atom above another structure of this formula, one from the Materials Project in space group Pnma too but with its atoms arranged differently.", "The ground state's bands, in r²SCAN, touch or overlap only slightly, and that functional can close a real gap."]}, "run_times": {"this_property": ["Our DFT code, r²SCAN single point with density of states (12 atoms, 168 k-points, 1,088-point k-mesh for the density of states): 29 s on 16 vCPUs (AMD EPYC)."]}}